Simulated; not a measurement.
{"formula": "Tl2PbPuBr8", "space_group": "P2/m", "property": "a calculation that gave no result", "of": {"calculation": "an absorption spectrum", "settings": {"gap": "HSE06", "wavelength": 589, "thickness": 500}}, "method": {"name": "an absorption spectrum, for the crystal as relaxed in r²SCAN+rVV10", "program": "dft"}, "notes": ["The remaining notes are on the crystal's structure and ground state.", "A partly filled 5f shell has several states in r²SCAN, and a calculation can end in one that is up to 0.1 eV per atom above the lowest, with another gap and another ranking of the magnetic orders.", "The ground state leaves out spin–orbit coupling, which may narrow or close its gap.", "The ground state's two gaps alone don't show whether spin–orbit coupling has inverted the bands.", "Without spin–orbit coupling, the gap in r²SCAN+rVV10 of a compound of Pb, Bi or Po can be far wider than the real one, as it is in PbTe and Bi₂Te₃.", "r²SCAN+rVV10 can choose the wrong magnetic order, or give one to a crystal that really has none."], "caution": "The crystal's structure or ground state is in some doubt; see the notes after the results.", "structure": {"cell": {"a": 6.537, "b": 8.699, "c": 7.858, "beta": 89.62}, "sites": [["Tl", "2i", 0, 0.2519, 0], ["Pb", "1g", 0.5, 0, 0.5], ["Pu", "1h", 0.5, 0.5, 0.5], ["Br", "2m", 0.2551, 0, 0.1835], ["Br", "2n", 0.308, 0.5, 0.1944], ["Br", "4o", 0.2434, 0.2713, 0.6288]], "relaxed_in": "r²SCAN+rVV10", "starting_structure": "a calculated one from the Alexandria database"}, "ground_state": {"method": "r²SCAN+rVV10", "program": "dft", "energy_above_hull_meV_per_atom": 80, "magnetic_order": "antiferromagnetic"}, "notes_on_the_results": {"notes": ["The electrons settled in another state when the spectrum was calculated.", "The remaining notes are on the crystal's structure and ground state.", "The ground state's moments on plutonium are the spins alone, without the orbital moments that spin–orbit coupling brings. The real moments on plutonium, and their order, may be quite different, or they may vanish."]}, "run_times": {"this_calculation": ["r²SCAN+rVV10 single point with independent-particle optics (24 atoms, 54 k-points, 1 k-point for the optics, 57 empty bands, spin-polarised): 2.8 min on 16 vCPUs (Intel Xeon)."]}}